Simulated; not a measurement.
{"property": "formation energy and charge levels of a defect in a 2D semiconductor or insulator", "host": "monolayer GaTe (GaSe type)", "formula": "GaTe", "defect": "H on a site of Te", "symbol": "H_Te", "series": ["Atoms on a site of Te, in monolayer GaTe, with what is put in changing", "Monolayers with H on the site of an anion, with the host changing"], "method": "Plane-wave PAW DFT in our DFT code, on a free-standing monolayer that repeats only in its plane, with no symmetry and no vibrations. r²SCAN+rVV10 made 84 rough relaxations in a cell of 36 sites at one k-point, from different sites, remade bonds, random moves and net spins, and from the lowest neutral shapes among 120 relaxations in a learned potential. The search had no starts from the learned potential PET-MAD. In 3,051 other cases its starts gave a neutral form over 0.1 eV (4% of a typical gap) below the other first starts' in 1.0%, and such a form of another defect in 2.4%. That test covered only neutral states. r²SCAN+rVV10 relaxed the lowest few at each charge in the main cell of 144 sites at Γ, and HSE06, which has no dispersion here, relaxed the lowest few of those, and each charge's shape at the next. r²SCAN+rVV10 also tried HSE06's lowest. rev-vdW-DF2 relaxed only r²SCAN+rVV10's lowest, or failing that HSE06's. Each of these three functionals has its own lattice, which is held. Forces were brought under 0.025 eV/Å. The charges from −2 to +2 were tried. The screened hybrid is a single point on HSE06's structure. It is r²SCAN with a share of exact exchange that follows the sheet's calculated screening, from 11% at short range to 100% at long range. Spin–orbit coupling is only in the values that name it, which are single points with any moment along the normal. Each listed charge's lowest state in the main cell was tested by our DFT code's search for lower electronic states. A charged cell is corrected to a lone defect by our own form of the dielectric-slab correction (after Komsa and others, Phys. Rev. X 4, 031044), with r²SCAN+rVV10's static polarisabilities and the far atoms' potentials. The large cell has 256 sites.", "lab_check_and_known_error": "This kind missed its lab check for levels, sites and ionisation energies, and passed it for the type of doping. The levels were measured by tunnelling in Mo and W dichalcogenides on substrates, while these sheets are free, and are themselves uncertain by 0.1 to 0.35 eV. With spin–orbit shifts added, HSE06's one-electron levels missed 21 measured depths by 0.30 eV on average (14% of the gap, against a mark of 10%), mostly by being shallower, and ordered 87% of clearly different pairs rightly. Its charge transition levels missed 12 by 0.29 eV (15%), the screened hybrid's by 0.27 (14%), and both ordered only 55% rightly. HSE06 had the measured type of doping in 24 of 26 cases, and the site, shape or spin in 10 of 14, some of them measured on thicker crystals, and two hosts' ionisation energies missed by 3% on average. Before doubtful measurements were set aside those were 25 of 29, 10 of 15 and, for three hosts, 6%. No formation energy was checked against a measurement. In r²SCAN+rVV10, and mostly in Mo and W dichalcogenides, a cell about twice as large moved formation energies and levels by 0.02 eV on average (under 1% of the mean energy or gap), though a shallow carrier's can move by 0.2. In that functional VASP repeated 49 formation energies to 0.02 eV on average (0.7% of their mean size), and 99 levels to under 0.01 eV (0.3% of the gap). In 59 cases from across this kind, a search with three times the starts found an HSE06 state that was over 0.1 eV lower (4% of a typical gap) at 10 of 195 charges, by up to 0.85 eV, though at none in a Mo or W dichalcogenide.", "definitions": "A defect counts as named while its guests stay near their sites and no other atom leaves its own by most of a bond. Other defects of the same atoms, such as swaps, weren't searched in full. Charge transition levels are thermodynamic, between the lowest shapes and spins found at each charge, and include the weakly screened energy of charging a sheet in vacuum. Of the band gaps, only the screened hybrid's and G₀W₀'s have that energy too, so a level just beyond another method's edge (a negative depth) can be inside a free sheet's gap. The screened hybrid's depths can be a few tenths of an eV too large, as its gap is mostly wider than G₀W₀'s and lacks spin–orbit coupling. A substrate or a dielectric would narrow the gap, and make donors and acceptors shallower. A carrier spreads over the cell if its mean weight on the outer half of the atoms is over 60% of that on all. A charge that is only such a carrier isn't counted, and a method that doesn't hold a charge has no value for its levels. A defect that is positive at mid-gap acts as a donor, and one that is negative as an acceptor, while a neutral one may still be a deep trap. There two charges are given where a level lies within 0.1 eV, and a neutral defect's spread carrier counts as given up. The screening length is 2π times the in-plane polarisability. One-electron levels are Kohn–Sham eigenvalues above that method's valence band, aligned by the far atoms with no charge correction. They're among the ten bands on either side of the last filled one, less those that spread over the cell. Without spin or spin–orbit coupling each holds two electrons. HSE06's solid reservoirs have r²SCAN+rVV10's cells, which are scaled to its own minimum unless they hold layers, chains or molecules. In a limit that is rich in one of the host's elements, the monolayer sets the other's, and no further compound is considered. A method in which the monolayer is unstable against its elements has no such limits. Heights count from the bent sheet, and nearest atoms are in Å from the defect's middle, with z along the normal. Moments are Hirshfeld's. A small v is a vacancy.", "notes": ["H_Te(+1) is counted, in r²SCAN+rVV10 and the runs that start from it, with another shape. There: One H lies 0.90 Å inwards and 0.80 Å sideways from a site of Te, with 2 Ga at 1.85 Å. From it, that site's other neighbours are 1 Ga at 3.59 Å. Around a taken site of Te, Ga–Ga has closed from 4.06 to 3.51 Å.", "At the charge +2, r²SCAN+rVV10 didn't hold a further hole at the defect.", "In r²SCAN+rVV10 the level to the charge -2 lies well inside the conduction band, and isn't listed."], "host_values": {"lattice_constants_Å": {"HSE06": [4.091], "r²SCAN+rVV10": [4.064], "rev-vdW-DF2": [4.107]}, "bonds_in_HSE06_Å": {"Ga–Ga": [2.45], "Ga–Te": [2.67]}, "band_gap_eV": {"HSE06": 2.17, "screened hybrid": 2.83, "r²SCAN+rVV10": 1.85, "rev-vdW-DF2": 1.45, "r²SCAN+rVV10 with spin–orbit coupling": 1.71, "G₀W₀ from r²SCAN, on HSE06's structure": 2.87}, "valence_band_from_the_vacuum_eV": {"HSE06": -5.73, "screened hybrid": -6.09, "r²SCAN+rVV10": -5.54, "rev-vdW-DF2": -5.5, "r²SCAN+rVV10 with spin–orbit coupling": -5.41}, "static_screening_length_in_r²SCAN+rVV10_Å": 44.5, "carriers_trapped_by_the_perfect_sheet": {"about": "In the same cells and methods, the sheet with no defect was searched for a pair of holes or of electrons that traps itself, from joined atoms and broken bonds, and in HSE06 for a single carrier, from a few distortions. A positive depth means that they are lower trapped than in the band, and a negative one that the state is metastable. No barrier to trapping was calculated, and none of this was checked against a measurement.", "states": [{"carriers": "a hole", "structure_in_HSE06": "No bond is made or broken. The largest moment is 0.07 μB, on Te.", "transition": "(+1/0)", "above_the_valence_band_eV": {"HSE06": -0.29, "screened hybrid": 0.07}}]}, "formation_energy_eV_per_formula_unit": {"HSE06": -0.93, "r²SCAN+rVV10": -0.72, "rev-vdW-DF2": -0.58}}, "formation_energy_when_neutral_eV": {"from H₂ gas and solid Te (P3_121)": {"HSE06": 2.83, "r²SCAN+rVV10": 2.7, "rev-vdW-DF2": 2.35, "r²SCAN+rVV10 in the large cell": 2.73}, "on the two limits": "They are lower bounds, since a guest's own compounds with the host's elements may form first, which can raise them by several eV.", "Ga-rich, with H from H₂ gas": {"HSE06": 1.9, "r²SCAN+rVV10": 1.98, "rev-vdW-DF2": 1.77}, "Te-rich, with H from H₂ gas": {"HSE06": 2.83, "r²SCAN+rVV10": 2.7, "rev-vdW-DF2": 2.35}}, "charge_with_the_Fermi_level_at_mid_gap": {"HSE06": "+1 or -1", "screened hybrid": "+1 or -1", "r²SCAN+rVV10": "0 or -1", "rev-vdW-DF2": "+1 or 0 or -1"}, "charges_stable_within_the_gap": {"HSE06": [1, -1], "screened hybrid": [1, 0, -1]}, "charge_transition_levels": [{"transition": "(+1/0)", "from_the_vacuum_eV": {"HSE06": -4.62, "screened hybrid": -4.71, "r²SCAN+rVV10": -4.73, "rev-vdW-DF2": -4.82, "r²SCAN+rVV10 with spin–orbit coupling": -4.73, "r²SCAN+rVV10 in the large cell": -4.74}, "above_the_valence_band_eV": {"HSE06": 1.11, "screened hybrid": 1.38, "r²SCAN+rVV10": 0.81, "rev-vdW-DF2": 0.68, "r²SCAN+rVV10 with spin–orbit coupling": 0.68, "r²SCAN+rVV10 in the large cell": 0.8}, "below_the_conduction_band_eV": {"HSE06": 1.07, "screened hybrid": 1.45, "r²SCAN+rVV10": 1.04, "rev-vdW-DF2": 0.77, "r²SCAN+rVV10 with spin–orbit coupling": 1.03, "r²SCAN+rVV10 in the large cell": 1.05}, "notes_on_the_results": {"caution": ["At the charge +1, r²SCAN+rVV10 has another shape or spin than HSE06, and rev-vdW-DF2 starts from that. In HSE06 the charge 0 is never the lowest (negative U)."]}}, {"transition": "(0/-1)", "from_the_vacuum_eV": {"HSE06": -4.65, "screened hybrid": -4.68, "r²SCAN+rVV10": -4.65, "rev-vdW-DF2": -4.71, "r²SCAN+rVV10 with spin–orbit coupling": -4.64, "r²SCAN+rVV10 in the large cell": -4.66}, "above_the_valence_band_eV": {"HSE06": 1.08, "screened hybrid": 1.41, "r²SCAN+rVV10": 0.89, "rev-vdW-DF2": 0.78, "r²SCAN+rVV10 with spin–orbit coupling": 0.77, "r²SCAN+rVV10 in the large cell": 0.88}, "below_the_conduction_band_eV": {"HSE06": 1.09, "screened hybrid": 1.43, "r²SCAN+rVV10": 0.96, "rev-vdW-DF2": 0.67, "r²SCAN+rVV10 with spin–orbit coupling": 0.94, "r²SCAN+rVV10 in the large cell": 0.97}, "notes_on_the_results": {"caution": ["In HSE06 the charge 0 is never the lowest (negative U)."]}}, {"transition": "(+1/-1)", "caution": "Some of these results are doubtful; see the notes after them.", "from_the_vacuum_eV": {"HSE06": -4.64, "screened hybrid": -4.69, "r²SCAN+rVV10": -4.69, "rev-vdW-DF2": -4.77, "r²SCAN+rVV10 with spin–orbit coupling": -4.68, "r²SCAN+rVV10 in the large cell": -4.7}, "above_the_valence_band_eV": {"HSE06": 1.09, "screened hybrid": 1.4, "r²SCAN+rVV10": 0.85, "rev-vdW-DF2": 0.73, "r²SCAN+rVV10 with spin–orbit coupling": 0.73, "r²SCAN+rVV10 in the large cell": 0.84}, "below_the_conduction_band_eV": {"HSE06": 1.08, "screened hybrid": 1.44, "r²SCAN+rVV10": 1.0, "rev-vdW-DF2": 0.72, "r²SCAN+rVV10 with spin–orbit coupling": 0.98, "r²SCAN+rVV10 in the large cell": 1.01}, "notes_on_the_results": {"caution": ["At the charge +1, r²SCAN+rVV10 has another shape or spin than HSE06, and rev-vdW-DF2 starts from that."]}}], "agreement_of_the_methods": "HSE06, r²SCAN+rVV10 and rev-vdW-DF2 agree on the sign of the formation energy from the elements, and span 0.48 eV, or 17% of the largest. HSE06, screened hybrid, r²SCAN+rVV10 and rev-vdW-DF2 agree on its charge at mid-gap, though a level lies close to there. From the vacuum, the 4 functionals' (+1/0) levels span 0.20 eV, or 9% of HSE06's gap. From the vacuum, the 4 functionals' (0/-1) levels span 0.06 eV, or 3% of HSE06's gap. From the vacuum, the 4 functionals' (+1/-1) levels span 0.13 eV, or 6% of HSE06's gap.", "states": [{"charge": 1, "method": "HSE06", "net_spin_μB": 0, "structure": "One H lies 0.68 Å inwards and 0.71 Å sideways from a site of Te, with 1 Ga at 1.60 Å. From it, that site's other neighbours are 2 Ga at 3.24 Å.", "Bader_charges_e": ["H -0.42"], "one_electron_levels_in_the_gap_eV": {"HSE06": ["1.79: empty, 64% on Ga, 30% on Te, 6% on H", "2.10: empty, 49% on Ga, 49% on Te", "2.15: empty, 59% on Ga, 39% on Te"], "r²SCAN+rVV10 with spin–orbit coupling": ["1.33 (×4): empty"]}, "charge_correction_eV": 0.65, "nearest_atoms": ["H 0.00 0.00 1.74", "Ga 0.00 -1.51 1.21", "Ga -2.40 2.06 1.01", "Ga 2.40 2.06 1.01", "Ga 0.00 -1.74 -1.23", "Te -2.01 -2.78 2.44", "Te 2.02 -2.78 2.44", "Te -2.02 4.22 2.45", "Te 2.02 4.22 2.45", "Te 4.08 0.70 2.46", "Te -4.08 0.70 2.46"], "next_states_found": [{"higher_by_eV": {"HSE06": 0.04}, "net_spin_μB": 0, "structure": "One H lies 0.89 Å inwards and 0.85 Å sideways from a site of Te, with 2 Ga at 1.88 Å. From it, that site's other neighbours are 1 Ga at 3.70 Å. Around a taken site of Te, Ga–Ga has closed from 4.09 to 3.55 Å."}]}, {"charge": 0, "method": "HSE06", "net_spin_μB": 1, "structure": "One H lies 0.59 Å inwards and 0.85 Å sideways from a site of Te, with 1 Ga at 1.59 Å. From it, that site's other neighbours are 2 Ga at 2.85 Å. Around a taken site of Te, Ga–Ga has closed from 4.09 to 3.52 Å.", "largest_moments_μB": ["Ga 0.22", "Ga 0.22", "Ga 0.06", "Ga 0.06"], "Bader_charges_e": ["H -0.41"], "one_electron_levels_in_the_gap_eV": {"HSE06": ["0.70: up, filled, 58% on Ga, 35% on Te, 7% on H", "1.90: up, empty, 55% on Ga, 42% on Te", "1.48: down, empty, 60% on Ga, 34% on Te, 6% on H"], "r²SCAN+rVV10 with spin–orbit coupling": ["0.39: filled", "0.88: empty", "1.52: empty", "1.68: empty"]}, "nearest_atoms": ["H 0.00 0.00 1.81", "Ga 0.00 -1.46 1.18", "Ga 1.76 2.12 1.08", "Ga -1.76 2.12 1.09", "Te 2.01 -2.71 2.42", "Te -2.01 -2.71 2.42", "Ga 0.00 -1.58 -1.27", "Te 3.83 0.88 2.37", "Te -3.84 0.88 2.37", "Te -2.00 4.40 2.46", "Te 1.99 4.40 2.45"]}, {"charge": -1, "method": "HSE06", "net_spin_μB": 0, "structure": "One H lies 0.51 Å inwards and 1.01 Å sideways from a site of Te, with 1 Ga at 1.57 Å. From it, that site's other neighbours are 2 Ga at 2.75 Å. Of the host's atoms, these have drawn together: Ga–Ga from 4.09 to 2.66 Å.", "Bader_charges_e": ["H -0.40"], "one_electron_levels_in_the_gap_eV": {"HSE06": ["0.01: filled, 62% on Te, 37% on Ga", "0.09: filled, 65% on Te, 35% on Ga", "0.47: filled, 52% on Ga, 44% on Te"], "r²SCAN+rVV10 with spin–orbit coupling": ["0.06 (×2): filled", "0.38 (×2): filled"]}, "charge_correction_eV": 0.66, "nearest_atoms": ["H 0.00 0.00 1.93", "Ga 0.00 -1.39 1.19", "Ga -1.32 2.28 1.19", "Ga 1.34 2.29 1.19", "Te -2.01 -2.63 2.44", "Te 2.02 -2.63 2.44", "Ga 0.00 -1.39 -1.27", "Te -3.67 1.05 2.36", "Te 3.68 1.05 2.36", "Te -1.98 4.60 2.45", "Te 1.99 4.60 2.45"]}], "lowest_neutral_shapes_of_the_search": [{"method": "r²SCAN+rVV10, roughly, in the small cell", "above_the_lowest_eV": 0.0, "net_spin_μB": 1, "structure": "One H lies 0.60 Å inwards and 0.76 Å sideways from a site of Te, with 1 Ga at 1.59 Å. From it, that site's other neighbours are 2 Ga at 2.73 and 2.85 Å."}, {"method": "r²SCAN+rVV10, roughly, in the small cell", "above_the_lowest_eV": 0.0, "net_spin_μB": 1, "structure": "One H lies 0.70 Å inwards and 0.77 Å sideways from a site of Te, with 1 Ga at 1.65 Å. From it, that site's other neighbours are 2 Ga at 2.18 and 3.17 Å."}], "run_times": ["r²SCAN+rVV10 single point in our DFT code (36 atoms): 15 s on 4 vCPUs (AMD EPYC).", "r²SCAN+rVV10 rough relaxations of the search, up to eight in turn, in our DFT code, 18 runs (36 atoms): 95 to 1,534 s each on 4 vCPUs (AMD EPYC 9755).", "relaxations with a learned potential, and not DFT (36 atoms): 2 s on one shared H100.", "r²SCAN+rVV10 single point in our DFT code, 4 runs (144 atoms): 92 to 224 s each on 16 vCPUs (AMD EPYC, AMD EPYC 9755, Intel Xeon 6975P-C).", "r²SCAN+rVV10 relaxation in our DFT code, in which at least one calculation stopped for want of memory, 8 runs (144 atoms): 222 to 684 s each on 16 vCPUs (AMD EPYC 9755, Intel Xeon Platinum 8488C).", "r²SCAN+rVV10 relaxation in our DFT code, 11 runs (144 to 256 atoms): 21 to 43 s each on one H100.", "r²SCAN+rVV10 relaxation in our DFT code, 3 runs (144 atoms): 275 to 461 s each on 16 vCPUs (AMD EPYC 9755, Intel Xeon 6975P-C).", "HSE06 single point in our DFT code (144 atoms): 22 s on one H200.", "HSE06 relaxation in our DFT code, 10 runs (144 atoms): 18 to 45 s each on one H100.", "HSE06 search for a lower electronic state in our DFT code, 4 runs (144 atoms): 71 to 91 s each on one H100.", "r²SCAN+rVV10 search for a lower electronic state in our DFT code, in which at least one calculation stopped for want of memory, 4 runs (144 atoms): 211 to 429 s each on 16 vCPUs (AMD EPYC 9755).", "r²SCAN+rVV10 search for a lower electronic state in our DFT code, 4 runs (144 atoms): 19 to 28 s each on one H100.", "screened hybrid single point in our DFT code (144 atoms): 80 s on one H200.", "screened hybrid single point with a search for a lower electronic state in our DFT code, 3 runs (144 atoms): 106 to 211 s each on one H100.", "rev-vdW-DF2 single point in our DFT code (144 atoms): 76 s on 16 vCPUs (AMD EPYC).", "rev-vdW-DF2 relaxation with a search for a lower electronic state in our DFT code, 3 runs (144 atoms): 322 to 844 s each on 16 vCPUs (AMD EPYC 9755, Intel Xeon 6975P-C).", "r²SCAN+rVV10 spin–orbit single point in our DFT code (144 atoms): 25 s on one H200.", "r²SCAN+rVV10 spin–orbit single point with a search for a lower electronic state in our DFT code, 3 runs (144 atoms): 24 to 74 s each on one H100.", "r²SCAN+rVV10 single point in our DFT code, 2 runs (144 to 256 atoms): 18 to 19 s each on one H100.", "r²SCAN+rVV10 single point in our DFT code, in which at least one calculation stopped for want of memory (144 atoms): 284 s on 16 vCPUs (AMD EPYC 9755)."]}